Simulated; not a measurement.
{"formula": "C9H10NO9Sm", "space_group": "P-1", "property": "relaxed structure and formation energy", "method": {"name": "r²SCAN+rVV10", "program": "our DFT code", "known_error": "On molecular and organic crystals with hydrogen in our tests, none with a Hubbard U, it put 14 formation energies 0.1 eV per atom below their measured enthalpies, and made volumes 5% too small, on average. Its competing phases and elements may have used one too. Put on one zero, their energies agreed within 0.13 meV per atom in nine of ten, but about one magnetic run in fifty ended in another state."}, "notes": ["The hull is built from a list of measured and predicted phases of these elements, in the same method. Most of those were relaxed by a learned potential and then loosely by DFT, which in a few left the potential's cell as it was.", "The formation energy leaves out zero-point energy, which matters with so much hydrogen, and in our tests those of compounds rich in N–H bonds lay 0.06 to 0.19 eV per atom below their measured enthalpies.", "An organic compound can lie far above the hull and still keep, since its bonds change only over high barriers.", "The groups are judged by their atoms' distances, and leave out bonds to metals.", "A label such as H1 counts that element's sites, in the structure's order.", "Our list of phases has no other structure of this formula, so none was compared.", "Sm is calculated as trivalent, with its 4f electrons held in the core, so their moment and levels are left out. Its PAW file is pslibrary's, regenerated with an added f projector that was set by agreement with VASP.", "Holding 4f in the core leaves false steps in formation energy from one lanthanide to the next. In our tests against measurement, and relative to La₂O₃, the sesquioxides in plain r²SCAN are bound too weakly by 0.4 eV for each Pr, 0.25 for Nd and 0.1 for Sm, and too strongly by up to 0.1 for Tb to Er and 0.2 for Tm. Gd's and Lu's, with 4f in the valence, are 0.15 and 0.2 too weak on that scale. The steps are smaller in alloys. The energy above the hull mostly cancels these steps. A frozen 4f shell overstates the lanthanides' contraction. In our r²SCAN tests against measured cells, insulators' volumes were typically 2% too large with Pr or Nd and 1 to 2% too small with Dy to Tm, against 0.5% too large with Y, La or Lu. Sm's empty 4f level may really lie below the conduction band, and narrow the gap.", "The gap in r²SCAN+rVV10 is usually too narrow, unless a real 4f level lies inside it."], "structure": {"cell": {"a": 7.288, "b": 8.484, "c": 10.357, "alpha": 106.14, "beta": 98.69, "gamma": 94.44}, "sites": [["N", "2i", 0.1715, 0.0467, 0.4143], ["H", "2i", 0.0284, 0.6382, 0.6281], ["H", "2i", 0.0284, 0.7441, 0.261], ["H", "2i", 0.0993, 0.0449, 0.3206], ["H", "2i", 0.163, 0.4989, 0.6038], ["H", "2i", 0.1646, 0.6405, 0.3608], ["H", "2i", 0.268, 0.7374, 0.2537], ["H", "2i", 0.3423, 0.3205, 0.7201], ["H", "2i", 0.3369, 0.7932, 0.5855], ["H", "2i", 0.4071, 0.4516, 0.1043], ["H", "2i", 0.3924, 0.3508, 0.2056], ["Sm", "2i", 0.2668, 0.7429, 0.9057], ["C", "2i", 0.0306, -0.002, 0.0742], ["C", "2i", 0.086, 0.4622, 0.0259], ["C", "2i", 0.1656, 0.7471, 0.3216], ["C", "2i", 0.2127, 0.2001, 0.5101], ["C", "2i", 0.2156, 0.9025, 0.4368], ["C", "2i", 0.306, 0.203, 0.6414], ["C", "2i", 0.3046, 0.9065, 0.5644], ["C", "2i", 0.3481, 0.0584, 0.6676], ["C", "2i", 0.4378, 0.0618, 0.8095], ["O", "2i", 0.0581, 0.9261, 0.8376], ["O", "2i", 0.0615, 0.3623, 0.0916], ["O", "2i", 0.1395, 0.6005, 0.6714], ["O", "2i", 0.165, 0.3257, 0.477], ["O", "2i", 0.164, 0.9199, 0.0968], ["O", "2i", 0.2398, 0.51, -0.0022], ["O", "2i", 0.452, 0.9244, 0.8327], ["O", "2i", 0.5165, 0.587, 0.8259], ["O", "2i", 0.4928, 0.2001, 0.8955]], "relaxed_in": "r²SCAN+rVV10", "before_relaxation": {"source": "a measured one from the Crystallography Open Database", "space_group": "P-1", "cell": {"a": 7.571, "b": 8.732, "c": 10.845, "alpha": 106.67, "beta": 102.67, "gamma": 94.37}, "sites": [["N", "2i", 0.1723, 0.0518, 0.4213], ["H", "2i", 0.0327, 0.6387, 0.6385], ["H", "2i", 0.0543, 0.7592, 0.264], ["H", "2i", 0.1218, 0.0506, 0.3418], ["H", "2i", 0.1425, 0.5118, 0.6348], ["H", "2i", 0.1775, 0.667, 0.3454], ["H", "2i", 0.2632, 0.7673, 0.2683], ["H", "2i", 0.3153, 0.2895, 0.7228], ["H", "2i", 0.3243, 0.811, 0.5798], ["H", "2i", 0.4399, 0.4427, 0.1073], ["H", "2i", 0.4952, 0.4263, 0.2344], ["Sm", "2i", 0.2536, 0.7435, 0.9143], ["C", "2i", 0.0422, 0.0067, 0.0737], ["C", "2i", 0.0859, 0.4642, 0.0262], ["C", "2i", 0.174, 0.7625, 0.3184], ["C", "2i", 0.203, 0.1975, 0.5216], ["C", "2i", 0.2162, 0.9092, 0.4392], ["C", "2i", 0.2884, 0.1944, 0.6515], ["C", "2i", 0.2951, 0.9069, 0.5652], ["C", "2i", 0.3315, 0.0524, 0.6726], ["C", "2i", 0.4182, 0.0522, 0.8126], ["O", "2i", 0.033, 0.914, 0.8403], ["O", "2i", 0.0633, 0.3602, 0.082], ["O", "2i", 0.114, 0.5981, 0.6813], ["O", "2i", 0.1574, 0.3226, 0.4935], ["O", "2i", 0.179, 0.9377, 0.0972], ["O", "2i", 0.2341, 0.5189, 0.0084], ["O", "2i", 0.415, 0.9173, 0.8333], ["O", "2i", 0.474, 0.5766, 0.8369], ["O", "2i", 0.4886, 0.1861, 0.8978]]}}, "values": {"formation_energy_eV_per_atom": -0.973, "energy_above_hull_meV_per_atom": 120, "band_gap_eV": 2.96, "gap_is_direct": false, "least_direct_gap_eV": 2.98, "density_g_per_cm3": 2.35, "volume_Å3_per_atom": 10.05, "magnetic_order_without_4f_moments": "none", "covalent_groups_of_non_metals_per_formula_unit": {"C7H6NO3": 1, "H2O": 2, "C2O4": 1}, "dimensions_of_bonding": 2, "is_polar": false, "nearest_neighbours_Å": {"H–O": 0.97, "N–H": 1.03, "H–C": 1.08, "C–O": 1.24, "N–C": 1.36, "C–C": 1.37, "Sm–O": 2.32}, "neighbours": {"N": "1 H at 1.03 Å and 2 C at 1.36 and 1.38 Å (C–N–C 125°)", "H1, H4 and H9": "1 O at 0.98 to 0.99 Å, facing 1 O at 1.68 to 1.75 Å (O–H···O 169 to 170°)", "H2, H5, H6, H7 and H8": "1 C at 1.08 to 1.09 Å", "H3": "1 N at 1.03 Å, facing 1 O at 1.94 Å (N–H···O 170°)", "H10": "1 O at 0.97 Å, facing 1 O at 2.54 Å (O–H···O 111°)", "Sm": "8 O at 2.32 to 2.50 Å [SmO₈ triangular dodecahedron]", "C1, C2 and C9": "2 O at 1.24 to 1.27 Å (125 to 126° apart) and 1 C at 1.51 to 1.54 Å", "C3": "3 H at 1.09 Å and 1 C at 1.49 Å", "C4": "1 O at 1.26 Å, 1 N at 1.38 Å and 1 C at 1.42 Å", "C5": "1 N at 1.36 Å and 2 C at 1.37 and 1.49 Å", "C6 and C7": "1 H at 1.08 Å and 2 C at 1.37 to 1.42 Å (C–C–C 119 to 120°)", "C8": "3 C (1 at 1.37, 1 at 1.40 and 1 at 1.51 Å)", "O1, O2, O5, O6, O7 and O9": "1 C at 1.24 to 1.27 Å and 1 Sm at 2.32 to 2.50 Å", "O3 and O8": "2 H at 0.97 to 0.99 Å (104 to 107° apart) and 1 Sm at 2.39 to 2.44 Å", "O4": "1 C at 1.26 Å"}, "lowest_mixture_of_other_formulas": [{"formula": "NH4HCO3", "space_group": "Pccn", "share_of_atoms": 0.333, "formation_energy_eV_per_atom": -0.965, "structure_is_from": "the Materials Project"}, {"formula": "Sm(CO3)(OH)", "space_group": "P2_12_12_1", "share_of_atoms": 0.233, "formation_energy_eV_per_atom": -2.39, "structure_is_from": "the Materials Project"}, {"formula": "C", "share_of_atoms": 0.233}, {"formula": "H2O", "space_group": "R-3", "share_of_atoms": 0.2, "formation_energy_eV_per_atom": -1.067, "structure_is_from": "the Materials Project"}], "energy_above_that_mixture_meV_per_atom": 120}, "measured": ["The calculation began from the structure of COD 7213640 (Feng et al., CrystEngComm, 2014, doi:10.1039/c3ce41674g)."], "notes_on_the_results": {"notes": ["DFT reaches this structure both by itself and after a learned potential has taken the relaxation's first steps. No distortion of lower symmetry was looked for, except any that an order of spins or orbitals brings, so the crystal may be unstable against one.", "Its volume ends 9% smaller than in the measured structure from which it began. The calculation leaves out thermal and zero-point expansion.", "The strongest bonds, judged by their lengths, form layers, and the shortest contact between those is H–O at 1.75 Å. Between atoms other than H it is O–O at 2.72 Å.", "The formation energy is relative to N₂ molecules, H₂ molecules, rhombohedral Sm, graphite and O₂ molecules.", "No moments survive from a start with parallel spins.", "The band gap is indirect, from the zone-boundary point k = (0.5, −0.5, 0) to Γ. The least direct gap lies at Γ. Here k is in the reciprocal axes of the conventional cell."]}, "run_times": {"relaxation_and_ground_state": ["The learned potential PET-OMat, first guess at the structure, which DFT may not use (60 atoms): 34 s on 4 vCPUs (AMD EPYC).", "Our DFT code, r²SCAN+rVV10 single point, 2 runs (60 atoms, 18 k-points, spin-polarised): 17 to 22 s each on 16 vCPUs (AMD EPYC).", "Our DFT code, r²SCAN+rVV10 relaxation, 5 runs (60 atoms): from 14 s (12 k-points, 3 steps) to 40 s (18 k-points, 13 steps) on 16 vCPUs (AMD EPYC), summing to 2.1 min.", "Our DFT code, r²SCAN+rVV10 single point with band energies, 2 runs (60 atoms, 18 k-points): 13 s (bands at 22 k-points) and 32 s (bands at 79 k-points) on 16 vCPUs (AMD EPYC).", "Together these used 59 vCPU-minutes."]}}